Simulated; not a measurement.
{"formula": "AgAlO2", "space_group": "R-3m", "property": "point defect", "of": {"defect": "Ti on Al's site"}, "method": {"name": "r²SCAN supercell at one k-point, searched from several starting structures in PBEsol, relaxed in VASP, given its energies by single points in our DFT code, corrected for its size, and set against HSE06's band edges", "program": "VASP 6.6.1 for the supercells' structures, with our DFT code for their energies, our DFT code for the band edges and the permittivity, and pydefect 0.10.1 for the correction", "known_error": "Twenty donors' levels were 0.15 eV from measured ones on average, but the seven deeper than 0.1 eV were 0.4 off and the worst 1.4; formation energies were 0.5 eV off for Schottky and Frenkel pairs, nearly all in halides, and a like calculation of neutral oxygen vacancies was 0.8 eV off. All those tests but the oxygen vacancies' had VASP's energies for the supercells, and not our DFT code's. The cells weren't relaxed again in our DFT code, which would usually change the energies only slightly. A capture's relaxation and emission peak are more sensitive to that."}, "notes": ["Charges from +1 to −1 were calculated, in a supercell of 72 atoms whose images lie 9.5 Å apart. There, at one mean-value k-point, away from Γ, VASP relaxed eight defect structures with PBEsol, and then, with r²SCAN, the best at each charge that the defect held. A relaxation stops, often at its first step in the second functional, once it is predicted to gain under 4 meV more in the first or 8 meV in the second, and that gain is counted. One that runs out of steps may have up to 50 meV left. The size correction (after Kumagai and Oba) uses a static permittivity of 8.1 to 11.0 by axis.", "Where Ti has a partly filled d or f shell, its levels are less sure, since r²SCAN misplaces such a shell.", "The remaining notes are on the crystal's structure and ground state.", "r²SCAN puts Cu's and Ag's filled d levels too high, so such a compound's gap is typically 0.8 to 1.5 eV too narrow, and can close."], "caution": "Some of these results are doubtful; see the notes after them.", "values": {"host_band_gap_eV": 2.8, "stable_charges": [1, 0], "further_charges_may_be_stable": true, "transition_levels": [{"charges": "+1/0", "above_valence_band_eV": 2.19, "below_conduction_band_eV": 0.62, "kind": "electron localised at the defect"}], "formation_energy_with_fermi_level_at_valence_band_top_eV": {"+1": -0.51, "0": 1.67}, "formation_energy_with_fermi_level_in_mid_gap_eV": 0.89, "growth_for_these_energies": {"chemical_potentials_from_elements_at_0_K_eV": {"Ti": -8.15, "Al": -6.9}, "in_equilibrium_with": ["elemental Ag", "solid Al₂O₃ from the Materials Project", "solid TiO₂ from the Materials Project"]}, "unpaired_electrons": {"+1": 0, "0": 1}, "capture_of_a_carrier": {"charge_before": 0, "captures": "hole", "zero_phonon_line_eV": 2.19, "relaxation_energy_eV": 0.4, "mean_phonon_energy_meV": 77, "huang_rhys_factor": 5.1, "classical_barrier_to_nonradiative_capture_eV": 2.02, "emission_peak_if_radiative_eV": 1.79, "emission_width_at_300_K_eV": 0.43}}, "structure": {"cell": {"a": 2.88, "c": 18.39}, "sites": [["Ag", "3a", 0, 0, 0], ["Al", "3b", 0, 0, 0.5], ["O", "6c", 0, 0, 0.1148]], "relaxed_in": "r²SCAN", "starting_structure": "a calculated one from the Materials Cloud three-dimensional crystals database, as copied in the data set Massive Atomic Diversity"}, "ground_state": {"method": "r²SCAN", "program": "our DFT code", "energy_above_hull_meV_per_atom": 0, "magnetic_order": "none"}, "notes_on_the_results": {"notes": ["Aligned by the mean electrostatic potential, HSE06's valence-band top lies 0.72 eV below r²SCAN's, and its conduction-band bottom 0.23 eV above r²SCAN's, whose gap is 1.86 eV with the supercell's settings. Unless it is said below, a deep level stays put while those edges move, so its depth changes by that edge's shift.", "The formation energies and levels are from single points in our DFT code with r²SCAN, at the same k-point, on the structures that VASP relaxed: the perfect cell's and the defect's at charges of +1, 0 and −1, and also as the trapped electron distorts it. The elements' energies are our DFT code's too, as the chemical potentials are. The structures, the spins, the orbitals that decide which states count and the relaxation that follows a capture are VASP's. So are r²SCAN's own gap and band edges above.", "At the level (+1/0) the electron is localised on a single Ti (one with 6 O neighbours). Its energy is taken from the orbital that it fills, in the distorted cell with that orbital empty, since r²SCAN would spread it out, and moves with the conduction-band bottom from r²SCAN to HSE06. It isn't known whether the defect can turn negative, since no starting structure put a second electron into the first one's distortion.", "At a charge of +1, it has 6 O at 1.96 Å, where Al had 6 O at 1.92 Å. At a charge of 0 the defect has the localised electron. 80% of its orbital is on one Ti. The Ti's 6 bonds to O, of 1.96 Å, lengthen by 0.05 Å.", "By these energies the crystal can't form from O₂ at 1000 K and 1 bar (−1.10 eV for O), so the growth that needs the least of that gas is taken, whether or not it is the best.", "At a charge of 0 the defect can capture a hole from the valence-band top, which frees 2.19 eV. The atoms then move, by 0.7 amu^½ Å in mass-weighted distance, and give 0.40 eV to phonons, so the emission peaks at 1.79 eV. Of that relaxation, 0.18 eV is the correction for the cell's size, mostly for the ions' polarisation beyond it. The motion and its forces are only those within the cell. By the forces that set off that motion, the phonons' mean energy is 77 meV, and so the Huang–Rhys factor is 5.1. That makes the band 0.41 eV wide at half its height in the cold, and 0.43 eV at 300 K. The two states' parabolas cross 2.0 eV up, which is the classical barrier to capture without light. Any error in HSE06's gap passes into these energies. Stiff modes rule the phonons' mean energy, so the Huang–Rhys factor is a lower bound. In our tests in GaN, this method's emission peaks were 0.15 to 0.9 eV too low.", "With the Fermi level less than 0.51 eV above the valence-band top its energy is below zero, so it would form until it had pushed the Fermi level back.", "Only the nearest neighbours are listed, so longer bonds may be left out. HSE06 often makes so wide a gap too narrow, by a few tenths of an eV or, in the widest, by over 2 eV, so levels may lie further from one edge or both than is given, and one just inside the true gap may be missed. The edges' error also passes into the formation energies of charged states, and of those with a shallow or localised carrier."]}, "run_times": {"this_property": ["Our DFT code, r²SCAN single point, 6 runs: from 3 s (4 atoms, 256 k-points) to 74 s (72 atoms, 1 k-point, spin-polarised) on 4 vCPUs, summing to 2.7 min.", "Our DFT code, HSE06 single point with band energies (4 atoms, 256 k-points, bands at 2 k-points): 15 s on 16 vCPUs (AMD EPYC).", "Our DFT code, r²SCAN single point with band energies, 2 runs (4 atoms, 400 k-points): 5 s (bands at 4 k-points) and 6 s (bands at 28 k-points) on 4 vCPUs.", "Our DFT code, r²SCAN DFPT Γ-point phonons, permittivity and Born charges with their ground state (4 atoms, 256 k-points, 256-point k-mesh for the density and further k-points of its own for the field's response): 12 s on 4 vCPUs (AMD EPYC).", "pydefect, finite-size charge corrections, 13 runs: 2 to 4 s each on 4 vCPUs, summing to 36 s.", "Its runs, timed or not, include those on the perfect crystal, and any on an element, but not those behind its hull of competing phases."]}}